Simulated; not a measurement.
{"subject": "A step of wet etching: the Si–O bond of Si(OH)₂F–OSiH₃, attacked in water by HF with H₃O⁺, with 3 further water molecules", "context": "The cluster is a free molecule that stands for one site of SiO₂, with no lattice to hold it. The etchant is met in acidified HF. Clusters and etchants are crossed systematically, so this needn't be a workable etch, and one step's rate isn't a film's etch rate.", "cluster_smiles": "O[Si:1](O)(F)[O:2][SiH3]", "etchant_smiles": "[FH:3].[OH3+]", "numbered_atoms": "1 is the centre, 2 leaves it, and 3 or an atom like it attacks. Protons on N, O, S and halogens are free to move, so the names are of the starting forms.", "total_charge": 1, "method": {"search": "A learned potential (OrbMol-v2), with a correction for the solvent that we fitted to DFT, searched at random for the complexes, intermediates and saddles, with protons passing directly or by way of the other molecules. It kept only paths on which the named etchant breaks the named bond, though a water may bind the centre too, and which leave the cluster's other bonds whole. So an attack by another of the molecules, on another bond or on a capping group may be faster. Most of that search ran on a quicker network that we taught to copy the potential, which then refined the lowest. All structures are closed shells, so no path by way of radicals, or of the solid's own electrons and holes, was searched.", "structures_and_vibrations": "B3LYP-D4 in PySCF, in a C-PCM continuum of water with SMD's radii (but at least 2 Å for metals), then converged the lowest candidates, followed each saddle downhill to both its ends by relaxations in short steps, and gave the vibrations, by differences of its forces. Its basis is def2-SVP on H to F, and def2-TZVP on heavier atoms without the main groups' f functions, with diffuse functions on N, chalcogens and halogens. Every structure, vibration and energy here is from DFT or beyond. ", "energies": "Final energies are single points by PySCF, in the def2-TZVPD basis with density fitting, in SMD's continuum of water at 25 °C, with SMD18's radii for Br and I and at least 2 Å for each metal. Elements past Kr have def2's scalar-relativistic core potentials, and there is no other relativity, no spin–orbit coupling and no counterpoise correction. The second continuum is C-PCM, with 1.2 times the van der Waals radii (1.32 Å for H, and at least 2.4 Å for metals) and no surface tensions. The values in a vacuum are on the same structures. There most ions with two or more negative charges don't bind their last electrons, which only the basis holds in. CCSD(T) is a composite estimate of its basis limit in a vacuum, with ωB97M-V's solvation energy added: Hartree–Fock in quadruple zeta, MP2's correlation extrapolated from triple and quadruple zeta (both by PySCF), and Psi4's DLPNO-CCSD(T) less its local MP2 in triple zeta, with its normal cut-offs, but for a tight one on pairs and looser ones on triples. The bases are jun-cc-pV(n+d)Z for H, B to F and Al to Cl, cc-pwCVnZ for the d block, and aug-cc-pwCVnZ less its highest diffuse shell for the heavier p block, with core potentials from Cu on. The d block's outer cores and the heavier p block's d shells are correlated, and other cores are frozen. On 14 small reactions of ours, the local approximation was 0.014 eV (0.6% of their mean size) from canonical CCSD(T) on average, and at most 0.04 eV (3%), and bound every complex a little too weakly.", "charges_and_bond_orders": "Charges, Wiberg's bond orders (both in intrinsic atomic orbitals) and frontier levels are ωB97M-V's in SMD. Atoms are numbered by their lines in that point's own structure, and angles are in degrees.", "free_energies": "A free energy adds to each method's energy the zero-point and thermal terms of a rigid rotor and harmonic oscillator, with Grimme's free-rotor entropy for soft modes, at 1 mol/L. Each state is the lowest arrangement that was found for it, with no symmetry number or entropy of conformers, so values are for one bond. Changes of conformer and of hydrogen bonds, the moves of protons away from an intermediate's centre or within the reactants' and products' complexes, and a metal's uptake of water are all taken to be fast.", "barriers_and_rates": "The barrier is the largest rise in free energy along the path, from the separate reactants, their complex, or any intermediate that is reached before that rise's top. B3LYP-D4, with estimated thermal terms, judges which minima off the path are so reached. But where such a minimum seemed deep enough to raise the barrier, and its way in lay within about 30 kJ/mol of that top, ωB97M-V at 25 °C settles it for all methods. Every method's barrier is along the path that is lowest by ωB97M-V, which needn't be its own lowest. Rates are Eyring's, with no tunnelling or recrossing. The continuum is that of pure water at 25 °C at every temperature, which is a rough stand-in for a hot or concentrated bath, and its own entropy is counted in the energy. Bringing molecules together costs a gas's entropy here, so a barrier from the separate reactants probably grows too fast with temperature, by roughly 15 kJ/mol in 100 K, and these rates give no reliable activation energy."}, "known_errors": "These calculations missed their check against measurements, in every method. On 31 measured rates of molecules in water, ωB97M-V's barriers are 13 kJ/mol (17%) off on average, which is over a hundredfold in rate. It orders 49 of 53 clearly different pairs of molecules' rates rightly, but its differences are about as far off as the measured ones are large. Against 19 etch rates of Si, Ge and their compounds, each taken as one site's barrier, it's 27 kJ/mol (30%) off, and orders only 16 of 21 clear pairs rightly, so it doesn't predict selectivities. Its 22 activation energies are 30 kJ/mol (51%) too low on average. No molecule tested an oxidation, fluoride's attack on Si, or any bond of Si or Ge but Si–O, and nothing tested HfO₂, ZrO₂, a low-k film or any III–V compound but AlN. For Si–O bonds, ωB97M-V's barriers are 13 kJ/mol (19%) too high on average for four methylsiloxanes with H₃O⁺ and OH⁻, but 30 (30%) too low against six etch rates of silica. In our own tests, three new searches in place of the one, with an earlier and less thorough way of following them up, moved 102 barriers by 4 kJ/mol (6%) on average, 13 of them by over 10, and by at most 26. Converging and vibrating the structures again in a triple-zeta basis on every atom moved 21 smaller cases' barriers by 1.2 kJ/mol (1.4%) on average, and by at most 4. The forces leave out the grid's response. Adding it, on a finer grid, moved 34 structures' free energies by 0.3 kJ/mol on average (0.4% of a typical barrier), and by at most 3.", "separate_reactants": {"about": "The zero of every level is the cluster alone at 1 mol/L, and the etchant together with its waters at 1 mol/L, each in the continuum. That leaves out the coming together of HF and H₃O⁺ from a dilute bath, whose free energy is +21 kJ/mol by ωB97M-V at 1 mol/L, from three waters round each.", "cluster": {"centre": "Si2", "centre's_charge": 2.03, "centre's_neighbours": [{"atoms": "Si2–O5", "group": "O(Si), which leaves", "length_ang": 1.601, "bond_order": 0.75, "charge": -1.02, "hydrogen_bonds_accepted": 0}, {"atoms": "Si2–O1", "group": "OH", "length_ang": 1.622, "bond_order": 0.77, "charge": -0.91, "hydrogen_bonds_accepted": 0, "angle_from_the_leaving_atom": 113}, {"atoms": "Si2–O3", "group": "OH", "length_ang": 1.62, "bond_order": 0.77, "charge": -0.91, "hydrogen_bonds_accepted": 0, "angle_from_the_leaving_atom": 109}, {"atoms": "Si2–F4", "group": "F", "length_ang": 1.611, "bond_order": 0.62, "charge": -0.59, "hydrogen_bonds_accepted": 0, "angle_from_the_leaving_atom": 107}], "highest_filled_eV": -11.373, "lowest_empty_eV": 0.613, "imaginary_modes_counted_as_real_per_cm": ["38i"]}, "etchant_with_its_waters": {"molecules": "HF + H₃O⁺ + 3 H₂O", "highest_filled_eV": -12.274, "imaginary_modes_counted_as_real_per_cm": ["30i"]}}, "mechanism": "associative: the centre takes a new group, and the bond breaks afterwards", "lowest_path_found": [{"point": "the reactants' complex", "molecules": "Si₂H₅O₃F + HF + H₃O⁺ + 3 H₂O", "free_energy_at_25_C_kJ_per_mol": {"ωB97M-V": 25.5, "PBE0-D3(BJ)": 20.3, "r²SCAN-D4": 22.4, "LC-ωPBE-D3(BJ)": 25.5, "CCSD(T)": 26.4, "ωB97M-V in C-PCM": 26.7}, "energy_without_thermal_terms_by_ωB97M-V_kJ_per_mol": -39.6, "centre": "Si2", "centre's_charge": 2.03, "centre's_neighbours": [{"atoms": "Si2–O5", "group": "O(Si), which leaves", "length_ang": 1.599, "bond_order": 0.77, "charge": -1.01, "hydrogen_bonds_accepted": 0}, {"atoms": "Si2–O1", "group": "OH", "length_ang": 1.616, "bond_order": 0.77, "charge": -0.9, "hydrogen_bonds_accepted": 1, "angle_from_the_leaving_atom": 113}, {"atoms": "Si2–O3", "group": "OH", "length_ang": 1.639, "bond_order": 0.72, "charge": -0.87, "hydrogen_bonds_accepted": 1, "angle_from_the_leaving_atom": 113}, {"atoms": "Si2–F4", "group": "F", "length_ang": 1.602, "bond_order": 0.64, "charge": -0.58, "hydrogen_bonds_accepted": 0, "angle_from_the_leaving_atom": 108}]}, {"point": "saddle 1", "what": "Between the two ends of its descents, Si2–F7 forms and H17 moves from F7 to O10.", "unstable_mode_per_cm": "241i", "that_mode_mostly_changes": ["Si2–F7", "F7–H17", "O10–H17"], "free_energy_at_25_C_kJ_per_mol": {"ωB97M-V": 53.1, "PBE0-D3(BJ)": 58.4, "r²SCAN-D4": 53.2, "LC-ωPBE-D3(BJ)": 59.1, "CCSD(T)": 60.2, "ωB97M-V in C-PCM": 68.8}, "energy_without_thermal_terms_by_ωB97M-V_kJ_per_mol": -19.6, "centre": "Si2", "centre's_charge": 1.98, "centre's_neighbours": [{"atoms": "Si2–O5", "group": "O(Si), which leaves", "length_ang": 1.617, "bond_order": 0.73, "charge": -1.02, "hydrogen_bonds_accepted": 0}, {"atoms": "Si2–O1", "group": "OH", "length_ang": 1.633, "bond_order": 0.77, "charge": -0.91, "hydrogen_bonds_accepted": 0, "angle_from_the_leaving_atom": 120}, {"atoms": "Si2–O3", "group": "OH", "length_ang": 1.66, "bond_order": 0.69, "charge": -0.85, "hydrogen_bonds_accepted": 1, "angle_from_the_leaving_atom": 114}, {"atoms": "Si2–F4", "group": "F", "length_ang": 1.638, "bond_order": 0.57, "charge": -0.61, "hydrogen_bonds_accepted": 0, "angle_from_the_leaving_atom": 101}, {"atoms": "Si2–F7", "group": "F", "length_ang": 2.251, "bond_order": 0.18, "charge": -0.6, "hydrogen_bonds_accepted": 1, "angle_from_the_leaving_atom": 83}], "other_changing_bonds": [{"atoms": "F7–H17", "length_ang": 1.185, "bond_order": 0.36}, {"atoms": "O10–H17", "length_ang": 1.164, "bond_order": 0.46}], "other_imaginary_modes_counted_as_real_per_cm": ["25i"]}, {"point": "intermediate 1", "what": "an adduct", "molecules": "Si₂H₅O₃F₂⁻ + 2 H₃O⁺ + 2 H₂O", "free_energy_at_25_C_kJ_per_mol": {"ωB97M-V": 29.8, "PBE0-D3(BJ)": 34.8, "r²SCAN-D4": 27.6, "LC-ωPBE-D3(BJ)": 37.5, "CCSD(T)": 34.9, "ωB97M-V in C-PCM": 48.2}, "energy_without_thermal_terms_by_ωB97M-V_kJ_per_mol": -58.2, "centre": "Si2", "centre's_charge": 1.96, "centre's_neighbours": [{"atoms": "Si2–O5", "group": "O(Si), which leaves", "length_ang": 1.652, "bond_order": 0.7, "charge": -1.02, "hydrogen_bonds_accepted": 0}, {"atoms": "Si2–O1", "group": "OH", "length_ang": 1.694, "bond_order": 0.65, "charge": -0.84, "hydrogen_bonds_accepted": 1, "angle_from_the_leaving_atom": 121}, {"atoms": "Si2–O3", "group": "OH", "length_ang": 1.694, "bond_order": 0.65, "charge": -0.85, "hydrogen_bonds_accepted": 1, "angle_from_the_leaving_atom": 121}, {"atoms": "Si2–F4", "group": "F", "length_ang": 1.726, "bond_order": 0.46, "charge": -0.62, "hydrogen_bonds_accepted": 1, "angle_from_the_leaving_atom": 91}, {"atoms": "Si2–F7", "group": "F", "length_ang": 1.702, "bond_order": 0.51, "charge": -0.65, "hydrogen_bonds_accepted": 0, "angle_from_the_leaving_atom": 91}]}, {"point": "saddle 2", "what": "Between the two ends of its descents, H17 moves from O9 to O5.", "unstable_mode_per_cm": "360i", "that_mode_mostly_changes": ["O5–H17", "O9–H17"], "free_energy_at_25_C_kJ_per_mol": {"ωB97M-V": 29.2, "PBE0-D3(BJ)": 31.7, "r²SCAN-D4": 27.8, "LC-ωPBE-D3(BJ)": 30.6, "CCSD(T)": 34.3, "ωB97M-V in C-PCM": 36.8}, "energy_without_thermal_terms_by_ωB97M-V_kJ_per_mol": -37.7, "note": "By ωB97M-V, with the thermal terms, it lies under a neighbouring minimum, and so is no barrier from that side.", "centre": "Si2", "centre's_charge": 1.98, "centre's_neighbours": [{"atoms": "Si2–O5", "group": "O(Si), which leaves", "length_ang": 1.801, "bond_order": 0.47, "charge": -0.93, "hydrogen_bonds_accepted": 1}, {"atoms": "Si2–O1", "group": "OH", "length_ang": 1.682, "bond_order": 0.66, "charge": -0.85, "hydrogen_bonds_accepted": 1, "angle_from_the_leaving_atom": 88}, {"atoms": "Si2–O3", "group": "OH", "length_ang": 1.658, "bond_order": 0.72, "charge": -0.9, "hydrogen_bonds_accepted": 0, "angle_from_the_leaving_atom": 88}, {"atoms": "Si2–F4", "group": "F", "length_ang": 1.636, "bond_order": 0.59, "charge": -0.6, "hydrogen_bonds_accepted": 0, "angle_from_the_leaving_atom": 89}, {"atoms": "Si2–F7", "group": "F", "length_ang": 1.697, "bond_order": 0.53, "charge": -0.64, "hydrogen_bonds_accepted": 0, "angle_from_the_leaving_atom": 179}], "other_changing_bonds": [{"atoms": "O5–H17", "length_ang": 1.252, "bond_order": 0.37}, {"atoms": "O9–H17", "length_ang": 1.165, "bond_order": 0.46}], "other_imaginary_modes_counted_as_real_per_cm": ["20i"]}, {"point": "intermediate 2", "what": "an adduct", "molecules": "Si₂H₆O₃F₂ + H₃O⁺ + 3 H₂O", "free_energy_at_25_C_kJ_per_mol": {"ωB97M-V": 29.8, "PBE0-D3(BJ)": 35.2, "r²SCAN-D4": 33.2, "LC-ωPBE-D3(BJ)": 33.2, "CCSD(T)": 32.2, "ωB97M-V in C-PCM": 31.6}, "energy_without_thermal_terms_by_ωB97M-V_kJ_per_mol": -43.8, "centre": "Si2", "centre's_charge": 1.99, "centre's_neighbours": [{"atoms": "Si2–O5", "group": "OH(Si), which leaves", "length_ang": 1.863, "bond_order": 0.4, "charge": -0.85, "hydrogen_bonds_accepted": 0}, {"atoms": "Si2–O1", "group": "OH", "length_ang": 1.671, "bond_order": 0.67, "charge": -0.85, "hydrogen_bonds_accepted": 1, "angle_from_the_leaving_atom": 87}, {"atoms": "Si2–O3", "group": "OH", "length_ang": 1.65, "bond_order": 0.73, "charge": -0.9, "hydrogen_bonds_accepted": 0, "angle_from_the_leaving_atom": 85}, {"atoms": "Si2–F4", "group": "F", "length_ang": 1.628, "bond_order": 0.6, "charge": -0.59, "hydrogen_bonds_accepted": 0, "angle_from_the_leaving_atom": 88}, {"atoms": "Si2–F7", "group": "F", "length_ang": 1.679, "bond_order": 0.54, "charge": -0.63, "hydrogen_bonds_accepted": 0, "angle_from_the_leaving_atom": 180}]}, {"point": "saddle 3", "what": "Between the two ends of its descents, Si2–O5 breaks.", "unstable_mode_per_cm": "123i", "that_mode_mostly_changes": ["Si2–O5"], "free_energy_at_25_C_kJ_per_mol": {"ωB97M-V": 38.6, "PBE0-D3(BJ)": 45.1, "r²SCAN-D4": 41.5, "LC-ωPBE-D3(BJ)": 47.1, "CCSD(T)": 40.4, "ωB97M-V in C-PCM": 42.1}, "energy_without_thermal_terms_by_ωB97M-V_kJ_per_mol": -34.3, "centre": "Si2", "centre's_charge": 2.02, "centre's_neighbours": [{"atoms": "Si2–O5", "group": "OH(Si), which leaves", "length_ang": 2.272, "bond_order": 0.21, "charge": -0.86, "hydrogen_bonds_accepted": 0}, {"atoms": "Si2–O1", "group": "OH", "length_ang": 1.63, "bond_order": 0.76, "charge": -0.87, "hydrogen_bonds_accepted": 1, "angle_from_the_leaving_atom": 84}, {"atoms": "Si2–O3", "group": "OH", "length_ang": 1.638, "bond_order": 0.74, "charge": -0.87, "hydrogen_bonds_accepted": 1, "angle_from_the_leaving_atom": 81}, {"atoms": "Si2–F4", "group": "F", "length_ang": 1.63, "bond_order": 0.59, "charge": -0.6, "hydrogen_bonds_accepted": 0, "angle_from_the_leaving_atom": 178}, {"atoms": "Si2–F7", "group": "F", "length_ang": 1.606, "bond_order": 0.62, "charge": -0.57, "hydrogen_bonds_accepted": 0, "angle_from_the_leaving_atom": 79}]}, {"point": "the products' complex", "molecules": "SiH₂O₂F₂ + SiH₄O + H₃O⁺ + 3 H₂O", "free_energy_at_25_C_kJ_per_mol": {"ωB97M-V": 19.1, "PBE0-D3(BJ)": 17.4, "r²SCAN-D4": 16.4, "LC-ωPBE-D3(BJ)": 26.4, "CCSD(T)": 16.3, "ωB97M-V in C-PCM": 26.0}, "energy_without_thermal_terms_by_ωB97M-V_kJ_per_mol": -53.7, "centre": "Si2", "centre's_charge": 2.07, "centre's_neighbours": [{"atoms": "Si2–O5", "group": "OH(Si), which leaves", "length_ang": 3.66, "bond_order": 0, "charge": -0.86, "hydrogen_bonds_accepted": 2}, {"atoms": "Si2–O1", "group": "OH", "length_ang": 1.615, "bond_order": 0.78, "charge": -0.91, "hydrogen_bonds_accepted": 1}, {"atoms": "Si2–O3", "group": "OH", "length_ang": 1.603, "bond_order": 0.82, "charge": -0.92, "hydrogen_bonds_accepted": 0}, {"atoms": "Si2–F4", "group": "F", "length_ang": 1.598, "bond_order": 0.64, "charge": -0.58, "hydrogen_bonds_accepted": 0}, {"atoms": "Si2–F7", "group": "F", "length_ang": 1.599, "bond_order": 0.64, "charge": -0.58, "hydrogen_bonds_accepted": 0}], "imaginary_modes_counted_as_real_per_cm": ["20i"]}], "barrier": {"at_25_C_kJ_per_mol": {"ωB97M-V": 53.1, "PBE0-D3(BJ)": 58.4, "r²SCAN-D4": 53.2, "LC-ωPBE-D3(BJ)": 59.1, "CCSD(T)": 60.2, "ωB97M-V in C-PCM": 68.8}, "range_over_the_methods_kJ_per_mol": 15.7, "that_range_as_percent_of_ωB97M-V's_barrier": 30, "by_ωB97M-V_it_runs": "from the separate reactants to saddle 1", "its_parts_by_ωB97M-V_kJ_per_mol": {"energy_in_a_vacuum": 15.8, "the_continuum": -35.4, "zero_point_energy": 16.1, "thermal_enthalpy": -1.9, "minus_T_times_entropy": 58.5}, "the_same_rise_by_the_structures'_B3LYP-D4_kJ_per_mol": 55.1}, "rates": [{"celsius": 25, "barrier_by_ωB97M-V_kJ_per_mol": 53.1, "log10_of_the_rate_per_second_with_1_mol_per_L_of_etchant_with_its_parts_together": {"ωB97M-V": 3.5, "PBE0-D3(BJ)": 2.6, "r²SCAN-D4": 3.5, "LC-ωPBE-D3(BJ)": 2.4, "CCSD(T)": 2.2, "ωB97M-V in C-PCM": 0.7}}, {"celsius": 80, "barrier_by_ωB97M-V_kJ_per_mol": 64.0, "log10_of_the_rate_per_second_with_1_mol_per_L_of_etchant_with_its_parts_together": {"ωB97M-V": 3.4, "PBE0-D3(BJ)": 2.6, "r²SCAN-D4": 3.4, "LC-ωPBE-D3(BJ)": 2.5, "CCSD(T)": 2.4, "ωB97M-V in C-PCM": 1.1}}], "net_reaction": {"about": "That bond's reaction with the neutral reagent, between separate molecules in the continuum with no explicit water, each at 1 mol/L but for water, which is pure. Against eight measured equilibria, ωB97M-V's net reactions are 28 kJ/mol (109%) too favourable for the four in which HF replaces a borate's OH, and 6 (47%) off on average for the rest. Against the NBS tables (Wagman et al., J. Phys. Chem. Ref. Data 11, Suppl. 2, 1982), ωB97M-V in SMD hydrates a lone HF 14 kJ/mol (43%) too weakly, and a water 4 kJ/mol (16%) too strongly, which by itself makes the side with HF too high.", "smiles": "F + O[Si](O)(F)O[SiH3] >> O[SiH3] + O[Si](O)(F)F", "free_energy_at_25_C_kJ_per_mol": {"ωB97M-V": -25.3, "PBE0-D3(BJ)": -23.9, "r²SCAN-D4": -28.9, "LC-ωPBE-D3(BJ)": -22.0, "CCSD(T)": -24.2, "ωB97M-V in C-PCM": -21.9}, "energy_without_thermal_terms_by_ωB97M-V_kJ_per_mol": -19.7}, "other_saddles_or_held_points": {"about": "These are the structures' own B3LYP-D4 energies, with no thermal terms, above the reactants' complex. None is on the paths above.", "list": [{"between": ["intermediate 1", "an adduct"], "is_a_saddle": true, "energy_kJ_per_mol": 36.1, "changing_bonds_ang": ["O–H 1.19", "O–H 1.22"]}, {"between": ["the reactants' complex", "an adduct"], "is_a_saddle": true, "energy_kJ_per_mol": 55.2, "changing_bonds_ang": ["Si–F 2.20", "O–H 1.52", "F–H 1.26", "O–H 1.03", "O–H 1.11"]}]}, "starts_in_the_search": 9856, "series": ["Si–OSiH₃, with OH or F on the centre, in which what changes is the number of F groups on the centre", "Si(OH)₂F–OSiH₃ with each etchant"], "structures_ang": {"the separate cluster": ["O -0.941 -0.602 2.108", "Si -0.196 0.343 1.020", "O 1.367 0.497 1.417", "F -0.907 1.789 1.046", "O -0.298 -0.211 -0.478", "Si 0.208 -0.415 -2.037", "H -1.900 -0.738 2.070", "H 1.624 0.772 2.311", "H -0.472 0.583 -2.893", "H -0.159 -1.785 -2.459", "H 1.676 -0.231 -2.105"], "the reactants' complex": ["O 0.824 -0.910 -1.035", "Si 0.355 -1.854 0.189", "O -1.275 -1.725 0.303", "F 0.690 -3.371 -0.200", "O 1.106 -1.523 1.561", "Si 1.441 -0.686 2.947", "F -2.330 1.076 -2.507", "O -0.381 2.021 1.032", "O -0.581 -0.331 -3.278", "O -2.276 0.728 0.035", "O 1.897 1.413 -0.383", "H 1.288 -0.045 -0.833", "H -1.778 -2.305 0.899", "H 2.282 0.483 2.605", "H 2.172 -1.598 3.854", "H 0.173 -0.245 3.570", "H -0.056 -0.615 -2.484", "H 0.452 1.893 0.515", "H -0.530 2.979 1.071", "H -1.489 1.311 0.433", "H -0.931 -1.145 -3.678", "H -1.559 0.436 -2.872", "H -2.330 0.900 -0.955", "H -1.999 -0.228 0.146", "H 2.682 1.351 0.186", "H 2.154 1.990 -1.120"], "saddle 1": ["O -1.920 0.681 2.885", "Si -1.507 -0.423 1.754", "O -2.143 -0.306 0.225", "F -2.442 -1.646 2.315", "O -0.040 -1.101 1.795", "Si 1.443 -1.138 2.516", "F -0.373 1.373 1.012", "O 1.474 -1.287 -1.428", "O -0.122 1.943 -2.767", "O 1.359 1.313 -0.574", "O -0.914 -0.445 -2.047", "H -1.513 1.553 2.769", "H -2.959 -0.816 0.089", "H 2.145 0.150 2.317", "H 1.286 -1.399 3.967", "H 2.211 -2.234 1.883", "H 0.508 1.326 0.220", "H 2.065 -1.485 -2.173", "H 0.268 2.010 -3.655", "H 1.529 -2.057 -0.837", "H -0.706 0.487 -2.383", "H -0.747 2.683 -2.695", "H 1.553 0.365 -0.788", "H 0.953 1.680 -1.401", "H -1.392 -0.354 -1.152", "H -0.015 -0.872 -1.850"], "intermediate 1": ["O 0.595 1.669 0.310", "Si 1.263 0.264 0.980", "O 0.220 -0.973 1.482", "F 1.214 -0.431 -0.599", "O 2.901 0.066 1.062", "Si 4.073 -0.552 0.082", "F 1.225 0.960 2.533", "O -1.888 -1.537 0.161", "O -3.294 0.675 0.497", "O -1.461 1.553 -1.193", "O -0.915 -0.815 -2.157", "H -0.611 1.641 -0.607", "H -0.003 -0.937 2.426", "H 4.160 0.203 -1.192", "H 5.358 -0.423 0.810", "H 3.826 -1.985 -0.213", "H -2.215 1.335 -0.560", "H -2.509 -0.769 0.360", "H -1.029 -1.358 0.711", "H -1.617 -1.415 -0.803", "H -3.278 1.064 1.388", "H -4.226 0.686 0.219", "H -1.321 0.714 -1.737", "H 0.467 2.385 0.953", "H 0.023 -0.819 -1.866", "H -0.956 -1.200 -3.047"], "saddle 2": ["O -0.751 1.872 -0.049", "Si -0.697 1.617 1.613", "O -1.757 0.645 2.438", "F 0.581 2.281 2.388", "O 0.297 0.149 1.294", "Si -0.077 -1.456 1.589", "F -1.618 3.015 1.895", "O -2.210 -1.506 -1.972", "O 2.428 0.636 0.264", "O 2.071 -0.621 -2.028", "O -0.403 0.310 -2.033", "H -0.515 0.914 -1.209", "H -2.543 1.084 2.796", "H -1.345 -1.834 0.929", "H 1.041 -2.218 0.984", "H -0.140 -1.737 3.038", "H 1.415 0.391 0.783", "H -2.078 -2.198 -2.641", "H -2.239 -1.977 -1.123", "H -1.226 2.670 -0.328", "H 3.165 0.285 0.793", "H 2.429 0.154 -0.616", "H 2.591 -0.359 -2.807", "H 2.156 -1.588 -1.968", "H -1.096 -0.446 -1.993", "H 0.522 -0.083 -2.038"], "intermediate 2": ["O -0.691 1.924 -0.036", "Si -0.752 1.656 1.613", "O -1.787 0.592 2.334", "F 0.485 2.279 2.467", "O 0.316 0.161 1.299", "Si -0.019 -1.467 1.643", "F -1.714 3.003 1.892", "O -2.231 -1.446 -1.897", "O 2.517 0.671 0.244", "O 2.032 -0.691 -2.075", "O -0.381 0.317 -2.020", "H -0.468 0.928 -1.209", "H -2.609 0.959 2.690", "H -1.247 -1.886 0.943", "H 1.155 -2.185 1.100", "H -0.120 -1.671 3.100", "H 1.262 0.372 0.875", "H -2.302 -1.974 -2.709", "H -2.103 -2.092 -1.183", "H -1.154 2.720 -0.342", "H 3.267 0.319 0.750", "H 2.503 0.173 -0.608", "H 2.517 -0.482 -2.891", "H 2.078 -1.658 -1.985", "H -1.094 -0.420 -1.959", "H 0.539 -0.102 -2.036"], "saddle 3": ["O 2.083 0.269 -0.116", "Si 1.275 1.665 0.116", "O -0.145 1.971 -0.642", "F 2.264 2.626 -0.753", "O -0.096 0.383 1.397", "Si -1.019 0.970 2.667", "F 1.448 2.385 1.541", "O -0.152 -2.262 0.894", "O -2.092 0.211 -1.428", "O 1.622 -1.086 -2.558", "O -0.648 -1.863 -1.661", "H 0.243 -1.550 -2.074", "H -0.103 2.635 -1.350", "H -1.528 2.299 2.271", "H -2.133 0.021 2.892", "H -0.196 1.084 3.893", "H 1.904 -0.497 0.449", "H 0.690 -2.696 1.113", "H -0.150 -0.594 1.211", "H -0.835 -2.759 1.375", "H -2.773 0.091 -0.748", "H -1.458 0.871 -1.059", "H 1.569 -0.486 -3.319", "H 1.944 -0.537 -1.811", "H -0.444 -2.119 -0.709", "H -1.269 -1.033 -1.590"], "the products' complex": ["O -0.149 2.187 -0.161", "Si -1.285 2.346 0.976", "O -1.377 1.146 2.034", "F -1.097 3.706 1.793", "O -0.061 -1.089 1.289", "Si 0.244 -2.419 2.255", "F -2.669 2.560 0.205", "O -1.735 -1.141 -0.920", "O 1.785 0.426 0.100", "O 1.820 -0.298 -2.569", "O -0.617 0.609 -2.321", "H -0.492 1.354 -1.673", "H -0.953 0.272 1.821", "H -1.080 -2.892 2.712", "H 0.933 -3.471 1.469", "H 1.087 -2.030 3.411", "H 0.712 -0.614 0.869", "H -1.204 -1.171 -0.089", "H -2.629 -0.872 -0.653", "H 0.666 1.623 0.013", "H 2.640 0.598 0.525", "H 1.975 0.139 -0.824", "H 2.396 0.161 -3.202", "H 1.894 -1.243 -2.786", "H -1.121 -0.138 -1.766", "H 0.314 0.251 -2.508"]}, "run_times": ["search by a learned potential (OrbMol-v2) plus a model of solvation (26 atoms): 694 s on 32 vCPUs (AMD EPYC).", "convergence of saddles, with the descents to their ends, by B3LYP-D4 in C-PCM water, in PySCF, 5 runs (26 atoms): 474 to 1,534 s each on 8 vCPUs (AMD EPYC, Intel Xeon).", "relaxation of the lowest candidates by B3LYP-D4 in C-PCM water, in PySCF, 5 runs (26 atoms): 356 to 540 s each on 8 vCPUs (AMD EPYC, Intel Xeon).", "vibrations by B3LYP-D4 in C-PCM water, in PySCF, 7 runs (26 atoms): 701 to 1,316 s each on 16 vCPUs (AMD EPYC).", "search by a learned potential (OrbMol-v2) plus a model of solvation, 2 runs (11 to 15 atoms): 97 to 392 s each on 16 vCPUs (AMD EPYC).", "relaxation of the lowest candidates by B3LYP-D4 in C-PCM water, in PySCF, 5 runs (2 to 15 atoms): 12 to 236 s each on 4 vCPUs (AMD EPYC, Intel Xeon).", "vibrations by B3LYP-D4 in C-PCM water, in PySCF, 5 runs (2 to 15 atoms): 7 to 311 s each on 4 vCPUs (AMD EPYC).", "search by a learned potential (OrbMol-v2) plus a model of solvation, 3 runs (2 to 7 atoms): 11 to 118 s each on 4 vCPUs (AMD EPYC).", "def2-TZVPD single points in PySCF, in four functionals in SMD water, and in ωB97M-V also in C-PCM and a vacuum, 12 runs (2 to 26 atoms): 11 to 750 s each on 4 vCPUs (AMD EPYC)."]}